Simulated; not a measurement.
{"formula": "Fe2CoRh9", "space_group": "P4/mmm", "property": "magnetic ground state among collinear orders", "method": {"name": "r²SCAN", "program": "dft", "known_error": "On metals of V to Ni other than oxides and halides in our tests, it told rightly whether a magnet has a net moment or is an antiferromagnet in 82 of 96, made strong magnets' net moments 14% too large on average, and gave moments to 13 of 22 that have no magnetic order. Its competing phases and elements may have used any of our builds. Put on one zero, their energies agreed within 0.13 meV per atom in nine of ten, but about one magnetic run in fifty ended in another state."}, "notes": ["The moments are spins alone, and a site's is that within a sphere whose radius is about 0.4 of its atom's shortest bond.", "A label such as Rh1 counts that element's sites, in the structure's order.", "r²SCAN puts the magnetic metals Cr, Fe and Co too low in energy beside many of their compounds, so one that has been made can seem unstable, most of all where that element is among its competing phases.", "Plain r²SCAN's moments in the antiferromagnetic metals that we tested were about right where the measured ones are large, but 1 to 2 μB too high where those are about 2 μB or less. Plain r²SCAN also gives moments, small or large, to many metals that have no magnetic order."], "caution": "Some of these results are doubtful; see the notes after them.", "values": {"magnetic_order": "antiferromagnetic", "kind_of_order_is_decided_in_this_method": false, "net_moment_μB_per_formula_unit": 0.0, "site_moments_μB": {"Fe": [3.37, -3.37], "Co": [2.31, -2.31], "Rh1": [0.48, -0.48], "Rh3": [0.34, -0.34], "Rh4": [0.48, -0.48]}, "list_of_orders": [{"order": "the ground state's order (spins opposed in none of the Co–Co pairs at 3.77 Å, 1/5 of the Fe–Fe pairs at 3.77 Å and none of the Co–Fe pairs at 3.78 Å)", "energy_meV_per_magnetic_atom": -2.7}, {"order": "parallel spins", "energy_meV_per_magnetic_atom": 0}, {"order": "spins opposed in none of the Co–Co pairs at 3.77 Å, 1/10 of the Fe–Fe pairs at 3.77 Å and half of the Co–Fe pairs at 3.78 Å", "energy_meV_per_magnetic_atom": 17.3}, {"order": "Co opposed to Fe (spins opposed in none of the Co–Co pairs at 3.77 Å, none of the Fe–Fe pairs at 3.77 Å and all of the Co–Fe pairs at 3.78 Å)", "energy_meV_per_magnetic_atom": 34}, {"order": "spins opposed in all of the Co–Co pairs at 3.77 Å, 4/5 of the Fe–Fe pairs at 3.77 Å and none of the Co–Fe pairs at 3.78 Å", "energy_meV_per_magnetic_atom": 44}]}, "structure": {"cell": {"a": 3.77, "c": 11.323}, "sites": [["Fe", "2g", 0, 0, 0.3335], ["Co", "1a", 0, 0, 0], ["Rh", "1c", 0.5, 0.5, 0], ["Rh", "2e", 0, 0.5, 0.5], ["Rh", "2h", 0.5, 0.5, 0.3333], ["Rh", "4i", 0, 0.5, 0.1648]], "relaxed_in": "r²SCAN", "starting_structure": "a calculated one from the Alexandria database"}, "ground_state": {"method": "r²SCAN", "program": "dft", "energy_above_hull_meV_per_atom": 25}, "notes_on_the_results": {"notes": ["By their coarse meshes of k-points, the list's energies can be several meV off.", "The magnetic order is undecided, since the lowest states are too close to rank with confidence. One of them has a net moment of 12.4 μB per formula unit, and the values are for another. Spins are opposed in 1/5 of the Fe–Fe pairs at 3.77 Å and in none of the Co–Fe pairs at 3.78 Å. The spins form (001) layers 3.8 Å apart, three up and three down.", "This is the lowest state found from 16 collinear starts. The list's distances and energies, per Fe or Co atom, are from rougher runs with fewer k-points, on the structure relaxed from parallel spins. With the two compared states relaxed and with the full k-points, this state lies 2.2 meV per Fe or Co atom below parallel spins. The list leaves out further states, from +17.4 up."]}}